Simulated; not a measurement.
{"formula": "RbPtPaSe3", "space_group": "Cmcm", "property": "Bader charges", "method": {"name": "r²SCAN+rVV10, with Bader's analysis of the density", "program": "our DFT code", "known_error": "In our tests on over 100 crystals, our DFT code's and VASP's mean charges of an element differed by 0.01 e in the median, and by about 0.3 e at most, in perchlorates, where our DFT code's match a calculation with all the electrons."}, "notes": ["Sites are numbered by element in the order of the structure's list, and are given only where an element's atoms differ by 0.05 e or more.", "A Bader charge is not an oxidation state: in a salt it's usually smaller, and in an alloy it also counts how the atoms share the space.", "Our own script averages the atoms' charges, and gives any maximum of the density on a bond between two like atoms of a non-metal or metalloid to those atoms.", "The values leave out spin–orbit coupling.", "The remaining notes are on the crystal's structure and ground state.", "Few compounds of Pa have been made, so a missing competing phase is likelier than usual.", "The ground state's two gaps alone don't show whether spin–orbit coupling has inverted the bands.", "With spin–orbit coupling a gap in r²SCAN+rVV10 is usually too narrow, unless the bands are inverted, so it needn't be nearer the real one than the gap without."], "caution": "The crystal's structure or ground state is in some doubt; see the notes after the results.", "values": {"mean_charges_e": {"Rb": 0.8, "Pt": -0.45, "Pa": 2.07, "Se": -0.81}, "charges_of_unlike_sites_e": {"Se1": -0.69, "Se2": -0.87}, "mean_basin_volumes_Å3": {"Rb": 26.4, "Pt": 22.9, "Pa": 19.5, "Se": 30.3}}, "structure": {"cell": {"a": 4.059, "b": 15.236, "c": 10.317}, "sites": [["Rb", "4c", 0, 0.2501, 0.25], ["Pt", "4c", 0, 0.5288, 0.25], ["Pa", "4a", 0, 0, 0], ["Se", "4c", 0, 0.9285, 0.25], ["Se", "8f", 0, 0.3735, 0.5519]], "relaxed_in": "r²SCAN+rVV10", "starting_structure": "a calculated one from the Alexandria database"}, "ground_state": {"method": "r²SCAN+rVV10", "program": "our DFT code", "energy_above_hull_meV_per_atom": 10, "magnetic_order": "none"}, "notes_on_the_results": {"notes": ["The remaining notes are on the crystal's structure and ground state.", "In r²SCAN+rVV10, a gap as narrow as this crystal's is often half the real one, or less."]}, "run_times": {"this_property": ["Our DFT code, r²SCAN+rVV10 single point with Bader charges (12 atoms, 120 k-points): 74 s on 4 vCPUs (Intel Xeon)."]}}